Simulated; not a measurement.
{"formula": "Sr2Pt3Zn4", "space_group": "Cmce", "property": "relaxed structure and formation energy", "method": {"name": "r²SCAN", "program": "our DFT code", "known_error": "On alloys and other crystals with few anions or none in our tests, it missed measured formation enthalpies by 0.05 eV per atom and volumes by 1.5% on average. Its competing phases and elements may have used any of our builds. Put on one zero, their energies agreed within 0.13 meV per atom in nine of ten, but about one magnetic run in fifty ended in another state."}, "notes": ["A learned potential took the relaxation's first steps, and DFT finished it. No distortion of lower symmetry was looked for, except any that an order of spins or orbitals brings, so the crystal may be unstable against one.", "The values with spin–orbit coupling rest on a further run, with no atom moved. All the others leave it out. In our tests on six compounds, our DFT code and VASP differed by 0.01 eV per atom on average in the coupling's effect on the formation energy.", "The hull is built from a list of measured and predicted phases of these elements, in the same method. Most of those were relaxed by a learned potential and then loosely by DFT, which in a few left the potential's cell as it was.", "In our tests the cohesive energies of 22 transition metals missed by 0.4 eV per atom on average, and a compound carries its elements' errors in proportion.", "The states at the Fermi level are averaged over about 0.1 eV.", "A label such as Pt1 counts that element's sites, in the structure's order.", "The formation energy is relative to fcc Sr (ferromagnetic in r²SCAN, unlike the real metal; the moments lower that metal by about 8 meV per Sr atom), fcc Pt and hcp Zn.", "Our list of phases has no other structure of this formula, so none was compared."], "structure": {"cell": {"a": 5.761, "b": 15.281, "c": 7.829}, "sites": [["Sr", "8f", 0, 0.1149, 0.4067], ["Pt", "4a", 0, 0, 0], ["Pt", "8e", 0.25, 0.2743, 0.25], ["Zn", "8e", 0.25, 0.4432, 0.25], ["Zn", "8f", 0, 0.1831, 0.013]], "relaxed_in": "r²SCAN", "before_relaxation": {"source": "a calculated one from the Alexandria database", "space_group": "Cmce", "cell": {"a": 5.811, "b": 15.408, "c": 7.937}, "sites": [["Sr", "8f", 0, 0.115, 0.4083], ["Pt", "4a", 0, 0, 0], ["Pt", "8e", 0.25, 0.2737, 0.25], ["Zn", "8e", 0.25, 0.4438, 0.25], ["Zn", "8f", 0, 0.1838, 0.0139]]}}, "values": {"formation_energy_eV_per_atom": -0.65, "energy_above_hull_meV_per_atom": 69, "cohesive_energy_eV_per_atom": 3.6, "band_gap_eV": 0.0, "states_at_fermi_level_per_eV_per_atom": 0.35, "unenhanced_sommerfeld_coefficient_mJ_per_K2_per_mol_of_atoms": 0.83, "density_g_per_cm3": 9.85, "volume_Å3_per_atom": 19.15, "magnetic_order": "none", "formation_energy_with_spin_orbit_eV_per_atom": -0.627, "band_gap_with_spin_orbit_eV": 0.0, "states_at_fermi_level_with_spin_orbit_per_eV_per_atom": 0.34, "dimensions_of_bonding": 3, "is_polar": false, "nearest_neighbours_Å": {"Pt–Zn": 2.58, "Sr–Pt": 3.08}, "neighbours": {"Sr": "7 Pt at 3.08 to 3.64 Å, 8 Zn at 3.13 to 3.25 Å and 3 Sr (2 at 3.78 and 1 at 3.80 Å)", "Pt1": "6 Zn (4 at 2.58 and 2 at 2.80 Å) and 6 Sr (4 at 3.45 and 2 at 3.64 Å) [icosahedron]", "Pt2": "5 Zn (1 at 2.58, 2 at 2.60 and 2 at 2.73 Å), 2 Pt at 2.88 Å and 4 Sr (2 at 3.08 and 2 at 3.49 Å)", "Zn1": "3 Pt at 2.58 Å, 4 Zn (2 at 2.88 and 2 at 3.17 Å) and 4 Sr (2 at 3.18 and 2 at 3.24 Å)", "Zn2": "5 Pt (2 at 2.60, 2 at 2.73 and 1 at 2.80 Å), 4 Sr (2 at 3.13, 1 at 3.20 and 1 at 3.25 Å) and 2 Zn at 3.17 Å"}, "lowest_mixture_of_other_formulas": [{"formula": "SrPt2Zn3", "space_group": "P6/mmm", "share_of_atoms": 0.667, "formation_energy_eV_per_atom": -0.689, "structure_is_by_analogy": true}, {"formula": "SrPtZn", "space_group": "P6_3/mmc", "share_of_atoms": 0.333, "formation_energy_eV_per_atom": -0.778, "structure_is_from": "Alexandria"}], "energy_above_that_mixture_meV_per_atom": 69}, "notes_on_the_results": {"notes": ["No lower state came from starting with parallel or opposed spins."]}, "run_times": {"relaxation_and_ground_state": ["The learned potential PET-MAD, first guess at the structure, which DFT may not use (18 atoms): 13 s on 4 vCPUs (AMD EPYC).", "Our DFT code, r²SCAN single point, 3 runs (18 atoms): from 30 s (96 k-points, light settings) to 43 s (144 k-points, light settings) on 4 vCPUs (Intel Xeon), summing to 1.9 min.", "Our DFT code, r²SCAN single point, 9 runs: from 11 s (18 atoms, 96 k-points, spin-polarised, light settings) to 70 s (36 atoms, 72 k-points, spin-polarised, light settings) on 16 vCPUs (Intel Xeon), summing to 3.6 min.", "Our DFT code, r²SCAN relaxation (18 atoms, 120 k-points, 5 steps): 16 s on 16 vCPUs (Intel Xeon).", "Our DFT code, r²SCAN single point with band energies (18 atoms, 144 k-points, bands at 136 k-points): 35 s on 16 vCPUs (Intel Xeon).", "Our DFT code, r²SCAN single point with density of states (18 atoms, 60 k-points, 480-point k-mesh for the density of states): 26 s on 16 vCPUs (Intel Xeon).", "Our DFT code, r²SCAN+SOC single point with density of states (18 atoms, 60 k-points, 480-point k-mesh for the density of states): 47 s on 16 vCPUs (AMD EPYC).", "Together these used 99 vCPU-minutes."]}}